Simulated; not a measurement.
{"formula": "CePt2Sn2", "space_group": "P4/nmm", "property": "Bader charges", "method": {"name": "r²SCAN, with Bader's analysis of the density", "program": "our DFT code", "known_error": "In our tests on over 100 crystals, our DFT code's and VASP's mean charges of an element differed by 0.01 e in the median, and by about 0.3 e at most, in perchlorates, where our DFT code's match a calculation with all the electrons."}, "notes": ["Sites are numbered by element in the order of the structure's list, and are given only where an element's atoms differ by 0.05 e or more.", "A Bader charge is not an oxidation state: in a salt it's usually smaller, and in an alloy it also counts how the atoms share the space.", "Our own script averages the atoms' charges, and gives any maximum of the density on a bond between two like atoms of a non-metal or metalloid to those atoms.", "Electrons between the atoms, as in an electride, count as an atom's unless the density has a maximum there.", "The values leave out spin–orbit coupling.", "The remaining notes are on the crystal's structure and ground state.", "A real form can lie above another if it is made at high pressure or temperature. DFT can also misrank two forms, as r²SCAN puts rutile above anatase, and hcp Co above bcc.", "r²SCAN leaves the 4f electron of trivalent Ce at the Fermi level, which can make an insulator a metal. A partly filled 4f shell has several states in r²SCAN, and a calculation can end in one that is up to 0.1 eV per atom above the lowest.", "r²SCAN can give a metal moments that are too large, or that the real one lacks, and can choose the wrong order."], "caution": "The crystal's structure or ground state is in some doubt; see the notes after the results.", "structure": {"origin_choice": 2, "cell": {"a": 4.605, "c": 10.615}, "sites": [["Ce", "2c", 0.25, 0.25, 0.2419], ["Pt", "2a", 0.75, 0.25, 0], ["Pt", "2c", 0.25, 0.25, 0.6275], ["Sn", "2b", 0.75, 0.25, 0.5], ["Sn", "2c", 0.25, 0.25, 0.8724]], "relaxed_in": "r²SCAN", "starting_structure": "a measured one from the Crystallography Open Database"}, "values": {"mean_charges_e": {"Ce": 1.63, "Pt": -1.33, "Sn": 0.51}, "charges_of_unlike_sites_e": {"Pt1": -1.13, "Pt2": -1.53}, "mean_basin_volumes_Å3": {"Ce": 22.3, "Pt": 25.4, "Sn": 19.7}}, "ground_state": {"method": "r²SCAN", "program": "our DFT code", "energy_above_hull_meV_per_atom": 23, "magnetic_order": "ferromagnetic", "kind_of_order_is_decided_in_this_method": false}, "notes_on_the_results": {"notes": ["The remaining notes are on the crystal's structure and ground state.", "The crystal lies 23 meV per atom above another structure of this formula, one built by analogy in space group P2_1/m.", "The magnetic order is undecided, since the lowest states are too close to rank with confidence."]}, "run_times": {"this_property": ["Our DFT code, r²SCAN single point with Bader charges (10 atoms, 384 k-points, spin-polarised): 90 s on 16 vCPUs (Intel Xeon)."]}}